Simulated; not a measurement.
{"formula": "Mg4PdIn3", "space_group": "P4/mmm", "property": "orbital make-up of the electronic states", "method": {"name": "r²SCAN, with Löwdin's projections of the states", "program": "our DFT code", "known_error": "In our tests on 61 crystals, our DFT code and VASP agreed within 0.05 eV on a centre and 1 point on a share nine times in ten, but another choice of orbitals often changes a share by 10 to 60% of itself, and typically moves a centre by 0.1 eV, or by 0.3 for an early metal's d and 0.7 for a metal's p."}, "notes": ["Our DFT code projects the states on free atoms' orbitals, made orthogonal by Löwdin's method, and our own script averages over energy, so counts and shares are approximate.", "A shell's centre is the mean energy of the middle 80% of its filled states, over all its element's atoms, and its marks are the means around their 10% and 90% points. Its count includes its share of the bonds, so a formally empty shell has one too.", "Energies are from the Fermi level, and states are counted down to −12 eV, or −17 for In 5s and In 5p. A shell may have gaps between its marks, so its centre is a mean and needn't be a level. Weight in a distant band can pull a mark far out, and the centre too.", "Densities of states are of both spins, and are converged to about 5%, except beside narrow peaks and in dips. Those at the Fermi level are averaged over about 0.1 eV, so beside a steep edge they take in its tail.", "The rest of the states lies in shells that aren't named, such as most elements' outer s, or in no orbital, as between the atoms. Most metals' empty p shells aren't projected on, so their neighbours' counts and shares take in part of that weight.", "These states are calculated without spin–orbit coupling, which would split In 5p."], "values": {"filled_shells": {"Pd 4d": {"electrons_per_atom": 9.7, "centre_eV": -3.32, "lower_mark_eV": -4.4, "upper_mark_eV": -2.3}, "In 5s": {"electrons_per_atom": 1.4, "centre_eV": -5.48, "lower_mark_eV": -8.5, "upper_mark_eV": -1.4}, "In 5p": {"electrons_per_atom": 2.8, "centre_eV": -3.04, "lower_mark_eV": -6.8, "upper_mark_eV": -0.6}}, "states_at_the_fermi_level_per_eV_per_atom": 0.36, "mean_states_per_eV_per_atom_in_ranges_from_the_fermi_level": {"−1.5 to 0 eV": 0.34, "−0.3 to 0 eV": 0.34, "0 to 0.3 eV": 0.36, "0 to 1.5 eV": 0.36}, "shares_at_the_fermi_level_percent": {"In 5p": 47, "In 5s": 11, "Pd 4d": 5, "the rest": 37}, "states_at_the_fermi_level_per_eV_per_atom_of_its_element": {"Pd 4d": 0.15, "In 5s": 0.11, "In 5p": 0.45}}, "structure": {"cell": {"a": 3.206, "c": 16.223}, "sites": [["Mg", "2g", 0, 0, 0.0946], ["Mg", "2g", 0, 0, 0.364], ["Pd", "1c", 0.5, 0.5, 0], ["In", "1d", 0.5, 0.5, 0.5], ["In", "2h", 0.5, 0.5, 0.2303]], "relaxed_in": "r²SCAN", "starting_structure": "a calculated one from the Alexandria database"}, "ground_state": {"method": "r²SCAN", "program": "our DFT code", "energy_above_hull_meV_per_atom": 12, "magnetic_order": "none"}, "notes_on_the_results": {"notes": ["Within 1.5 eV of the Fermi level the density of states, per eV and atom and averaged over about 0.1 eV, is highest (0.39) at −1.05 eV. Within 1.5 eV of the Fermi level it is lowest (0.29) at −0.50 eV."]}, "run_times": {"this_property": ["Our DFT code, r²SCAN single point with density of states (8 atoms, 363 k-points, 1,600-point k-mesh for the density of states): 10 s on 16 vCPUs (AMD EPYC)."]}}